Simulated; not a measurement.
{"formula": "C4H20N4O6P2Zn", "space_group": "P2_1/c", "property": "Bader charges", "method": {"name": "r²SCAN+rVV10, with Bader's analysis of the density", "program": "our DFT code", "known_error": "In our tests on over 100 crystals, our DFT code's and VASP's mean charges of an element differed by 0.01 e in the median, and by about 0.3 e at most, in perchlorates, where our DFT code's match a calculation with all the electrons."}, "notes": ["Sites are numbered by element in the order of the structure's list, and are given only where an element's atoms differ by 0.05 e or more.", "A Bader charge is not an oxidation state: in a salt it's usually smaller, and in an alloy it also counts how the atoms share the space.", "Our own script averages the atoms' charges, and gives any maximum of the density on a bond between two like atoms of a non-metal or metalloid to those atoms.", "The remaining notes are on the crystal's structure and ground state.", "The gap in r²SCAN+rVV10 is typically 20 to 30% too narrow, by our tests."], "structure": {"cell": {"a": 5.616, "b": 16.787, "c": 6.252, "beta": 89.72}, "sites": [["N", "4e", 0.1044, 0.1191, 0.9371], ["N", "4e", 0.2304, 0.5435, 0.2338], ["H", "4e", 0.0348, 0.7196, 0.7339], ["H", "4e", 0.0697, 0.0812, 0.4399], ["H", "4e", 0.1131, 0.6585, 0.1541], ["H", "4e", 0.1764, 0.1474, 0.0669], ["H", "4e", 0.2164, 0.6837, 0.5216], ["H", "4e", 0.2413, 0.1197, 0.8281], ["H", "4e", 0.2867, 0.4942, 0.1529], ["H", "4e", 0.3844, 0.5677, 0.2894], ["H", "4e", 0.4336, 0.1835, 0.3823], ["H", "4e", 0.4424, 0.2554, 0.2195], ["Zn", "2a", 0, 0, 0], ["C", "4e", 0.0947, 0.6656, 0.6505], ["C", "4e", 0.1157, 0.599, 0.0836], ["P", "4e", 0.2726, 0.6034, 0.8279], ["O", "4e", 0.2773, 0.5207, 0.7312], ["O", "4e", 0.416, 0.1981, 0.2314], ["O", "4e", 0.487, 0.1427, 0.6354]], "relaxed_in": "r²SCAN+rVV10", "starting_structure": "a measured one from the Crystallography Open Database"}, "values": {"mean_charges_e": {"N": -1.14, "H": 0.32, "Zn": 1.31, "C": -0.32, "P": 3.41, "O": -1.44}, "charges_of_unlike_sites_e": {"N1": -1.17, "N2": -1.1, "H1": 0.03, "H2": 0.07, "H3": 0.04, "H4": 0.46, "H5": 0.06, "H6": 0.45, "H7": 0.4, "H8": 0.43, "H9": 0.63, "H10": 0.62, "O1": -1.52, "O2": -1.27, "O3": -1.54}, "mean_basin_volumes_Å3": {"N": 12.5, "H": 4.0, "Zn": 9.4, "C": 9.8, "P": 4.2, "O": 17.8}}, "ground_state": {"method": "r²SCAN+rVV10", "program": "our DFT code", "energy_above_hull_meV_per_atom": 129, "magnetic_order": "none"}, "run_times": {"this_property": ["Our DFT code, r²SCAN+rVV10 single point with Bader charges (74 atoms, 72 k-points): 42 s on 16 vCPUs (AMD EPYC)."]}}